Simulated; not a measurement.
{"formula": "PdSi4P4", "space_group": "P1", "property": "orbital make-up of the electronic states", "method": {"name": "r²SCAN, with Löwdin's projections of the states", "program": "our DFT code", "known_error": "In our tests on 61 crystals, our DFT code and VASP agreed within 0.05 eV on a centre and 1 point on a share nine times in ten, but another choice of orbitals often changes a share by 10 to 60% of itself, and typically moves a centre by 0.1 eV, or by 0.3 for an early metal's d and 0.7 for a metal's p."}, "notes": ["Our DFT code projects the states on free atoms' orbitals, made orthogonal by Löwdin's method, and our own script averages over energy, so counts and shares are approximate.", "A shell's centre is the mean energy of the middle 80% of its filled states, over all its element's atoms, and its marks are the means around their 10% and 90% points. Its count includes its share of the bonds, so a formally empty shell has one too.", "Energies are from the Fermi level, and states are counted down to −12 eV, or −17 for Si 3p and P 3p. A shell may have gaps between its marks, so its centre is a mean and needn't be a level. Weight in a distant band can pull a mark far out, and the centre too.", "Densities of states are of both spins, and are converged to about 5%, except beside narrow peaks and in dips. Those at the Fermi level are averaged over about 0.1 eV, so beside a steep edge they take in its tail.", "The rest of the states lies in shells that aren't named, such as most elements' outer s, or in no orbital, as between the atoms. Most metals' empty p shells aren't projected on, so their neighbours' counts and shares take in part of that weight."], "caution": "The crystal's structure or ground state is in some doubt; see the notes after the results.", "values": {"filled_shells": {"Pd 4d": {"electrons_per_atom": 9.1, "centre_eV": -4.45, "lower_mark_eV": -6.3, "upper_mark_eV": -2.7}, "Si 3p": {"electrons_per_atom": 2.5, "centre_eV": null, "lower_mark_eV": null, "upper_mark_eV": -2.0}, "P 3p": {"electrons_per_atom": 3.6, "centre_eV": -4.91, "lower_mark_eV": -9.1, "upper_mark_eV": -2.2}}, "states_at_the_fermi_level_per_eV_per_atom": 0.044, "mean_states_per_eV_per_atom_in_ranges_from_the_fermi_level": {"−1.5 to 0 eV": 0.15, "−0.3 to 0 eV": 0.067, "0 to 0.3 eV": 0.15, "0 to 1.5 eV": 0.32}, "shares_at_the_fermi_level_percent": {"Si 3p": 30, "P 3p": 20, "Pd 4d": 16, "the rest": 34}, "states_at_the_fermi_level_per_eV_per_atom_of_its_element": {"Pd 4d": 0.061, "Si 3p": 0.03, "P 3p": 0.019}}, "structure": {"cell": {"a": 5.108, "b": 5.97, "c": 6.155, "alpha": 88.27, "beta": 71.89, "gamma": 65.99}, "sites": [["Pd", "1a", 0, 0, 0], ["Si", "1a", 0.2781, 0.3645, 0.3948], ["Si", "1a", 0.4258, 0.6277, 0.8343], ["Si", "1a", 0.7023, 0.7688, 0.2094], ["Si", "1a", 0.8935, 0.0024, 0.6531], ["P", "1a", 0.2005, 0.036, 0.3043], ["P", "1a", 0.4102, 0.2887, 0.7112], ["P", "1a", 0.6371, 0.4297, 0.1046], ["P", "1a", 0.8118, 0.6793, 0.5453]], "relaxed_in": "r²SCAN", "starting_structure": "a calculated one from the Alexandria database"}, "ground_state": {"method": "r²SCAN", "program": "our DFT code", "energy_above_hull_meV_per_atom": 47, "magnetic_order": "none"}, "notes_on_the_results": {"notes": ["Part of Si 3p lies far down, among the s bands, which pull its lower mark down to −12.3 eV, and can pull its centre too, which comes out at −5.56 eV, so neither is given as a value.", "Within 1.5 eV of the Fermi level the density of states, per eV and atom and averaged over about 0.1 eV, is highest (0.52) at the upper end of that range. Unaveraged, it is under 0.002, as in a gap or a very light band, from about −1.65 to −1.40 eV.", "The remaining notes are on the crystal's structure and ground state.", "The ground state's bands, in r²SCAN, touch or overlap only slightly, and that functional can close a real gap."]}, "run_times": {"this_property": ["Our DFT code, r²SCAN single point with density of states (9 atoms, 336 k-points, 2,160-point k-mesh for the density of states): 58 s on 16 vCPUs (AMD EPYC)."]}}